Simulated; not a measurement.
{"material": "amorphous Zr₀.₉Ga₀.₁O₁.₉₅ on GaP", "family": "amorphous insulators on silicon, germanium and other cubic channels", "design": {"channel": "GaP", "host": "Zr", "guest": "Ga", "share": 0.1, "nitrogen": 0}, "what": "one periodic stack of amorphous Zr₀.₉Ga₀.₁O₁.₉₅ and GaP(001), with two interfaces", "formula": "Ga52Zr36O90P40", "method": "A stack is periodic, with two abrupt interfaces on GaP(001), and has no native oxide, interlayer, hydrogen or fixed charge. Both of the channel's faces end in Ga. The insulator has just enough extra anions to take the electrons of the faces' cut bonds. The insulator was melted and quenched between the faces by the learned potential PET-MAD, with every mass set to 25 u, under restraints that keep the channel whole, its back bonds free of anions, the anions apart and the film unpolarised. Then r²SCAN relaxed it for up to about eight steps at one k-point, with the channel's inner planes held, and lined up the two sides by the potentials at their atoms. The insulator's edges are medians over 6 cells of the glass alone, which PET-MAD quenched and r²SCAN relaxed. They are from PBE0 with 1/ε∞ of exact exchange, in one snapshot of PET-MAD's zero-point and 300 K vibrations. The channel's edges are HSE06's at r²SCAN's lattice, with the valence edge raised as spin–orbit coupling raises r²SCAN's. The code is our DFT code, but for the channel's lattice and spin–orbit shift and the glass's ε∞, which are VASP's.", "check_against_measurements": {"summary": "This method failed its check, against internal photoemission from one group on 12 channels and photoemission from seven groups on silicon. Between channels, a change in the insulator's conduction edge over the channel's valence edge was 0.68 eV off (root mean square), where 0.5 was allowed and predicting no change gives 0.70. A change of insulator was 0.69 eV off for electrons, against 0.64, and 0.87 for holes, against 0.92. Without silica, both were about twice as far off as predicting no change. Against internal photoemission, the conduction edges of insulators other than silica lay 0.5 eV too low on silicon, on average, and 0.5 eV too high on germanium. Barriers for holes were 0.7 eV too high on average, and Al₂O₃'s and HfO₂'s on silicon 0.9 to 2.3 eV too high. Nine of the alloy channels weren't compared, SiGe among them. The channel's gap, which the barrier for electrons subtracts, is unchecked, as are the density, the permittivity and the bonds.", "properties": {}}, "caveats": ["The potential feels no long-range field, and it sets where the ions near the interface end up, and so the interface's dipole. Melting eight pairs again in r²SCAN moved their mean barriers by up to 0.7 eV, and the standard errors leave that out.", "A stack has a gap if r²SCAN gives it over 0.3 eV at its one k-point. The others are averaged in, and the mean is unsound if they are the majority.", "By our own rule, a cell is partly crystallised if its cations' strongest Bragg peak is over half a perfect crystal's. Glassy ones have 0.15 to 0.4 of it, and some lie between.", "The hybrid's gaps of these glasses can miss those of real films by about 2 eV either way. Silica's is 9.9 eV against a measured 8.9 (Afanas'ev and Stesmans, 2000)."], "this_stack": {"electron_barrier_ev": 0.64, "hole_barrier_ev": 2.768, "r2scan_gap_at_one_k_point_ev": 2.092}, "mean_of_all_stacks": {"electron_barrier_ev": 0.969, "hole_barrier_ev": 2.44, "percent_with_a_gap": 100.0}, "partly_crystallised": false, "strongest_bragg_peak_of_the_cations": 0.369, "mean_atom_of_the_channel_faces": {"bonds_to_insulator_anions": 2.188, "bonds_to_insulator_cations": 0.062, "bonds_along_the_face": 0.0, "share_with_under_four_bonds": 0.0}, "largest_force_left_ev_angstrom": 0.051, "quench_ps": 13.8, "structure_from_learned_potential": {"lattice_angstrom": [[10.9, 0.0, 0.0], [0.0, 10.9, 0.0], [0.0, 0.0, 30.04]], "sites_fractional": [["Ga", 0.0189, 0.0074, 0.4609], ["Ga", 0.2482, 0.2367, 0.4563], ["Ga", 0.038, 0.5341, 0.4583], ["Ga", 0.2463, 0.7447, 0.4485], ["Ga", 0.5071, 0.9872, 0.4583], ["Ga", 0.7258, 0.2178, 0.4598], ["Ga", 0.5297, 0.5241, 0.4512], ["Ga", 0.7504, 0.745, 0.4501], ["P", 0.1342, 0.3793, 0.4128], ["P", 0.3812, 0.1193, 0.4121], ["P", 0.1208, 0.8786, 0.4086], ["P", 0.3823, 0.6227, 0.407], ["P", 0.6345, 0.3713, 0.4122], ["P", 0.8752, 0.1191, 0.4149], ["P", 0.6254, 0.8729, 0.4077], ["P", 0.885, 0.6228, 0.4095], ["Ga", 0.0012, 0.2514, 0.3671], ["Ga", 0.2505, 0.0026, 0.3644], ["Ga", 0.9989, 0.7526, 0.3632], ["Ga", 0.2537, 0.4975, 0.3634], ["Ga", 0.5008, 0.2508, 0.3653], ["Ga", 0.7529, 0.0005, 0.3643], ["Ga", 0.5009, 0.7513, 0.362], ["Ga", 0.7558, 0.4997, 0.3644], ["P", 0.125, 0.125, 0.3175], ["P", 0.375, 0.375, 0.3175], ["P", 0.125, 0.625, 0.3175], ["P", 0.375, 0.875, 0.3175], ["P", 0.625, 0.125, 0.3175], ["P", 0.875, 0.375, 0.3175], ["P", 0.625, 0.625, 0.3175], ["P", 0.875, 0.875, 0.3175], ["Ga", 0.0, 0.0, 0.2721], ["Ga", 0.25, 0.25, 0.2721], ["Ga", 0.0, 0.5, 0.2721], ["Ga", 0.25, 0.75, 0.2721], ["Ga", 0.5, 0.0, 0.2721], ["Ga", 0.75, 0.25, 0.2721], ["Ga", 0.5, 0.5, 0.2721], ["Ga", 0.75, 0.75, 0.2721], ["P", 0.125, 0.375, 0.2268], ["P", 0.375, 0.125, 0.2268], ["P", 0.125, 0.875, 0.2268], ["P", 0.375, 0.625, 0.2268], ["P", 0.625, 0.375, 0.2268], ["P", 0.875, 0.125, 0.2268], ["P", 0.625, 0.875, 0.2268], ["P", 0.875, 0.625, 0.2268], ["Ga", 0.0, 0.25, 0.1814], ["Ga", 0.25, 0.0, 0.1814], ["Ga", 0.0, 0.75, 0.1814], ["Ga", 0.25, 0.5, 0.1814], ["Ga", 0.5, 0.25, 0.1814], ["Ga", 0.75, 0.0, 0.1814], ["Ga", 0.5, 0.75, 0.1814], ["Ga", 0.75, 0.5, 0.1814], ["P", 0.125, 0.125, 0.1361], ["P", 0.375, 0.375, 0.1361], ["P", 0.125, 0.625, 0.1361], ["P", 0.375, 0.875, 0.1361], ["P", 0.625, 0.125, 0.1361], ["P", 0.875, 0.375, 0.1361], ["P", 0.625, 0.625, 0.1361], ["P", 0.875, 0.875, 0.1361], ["Ga", 0.9966, 0.9994, 0.0898], ["Ga", 0.25, 0.2509, 0.0907], ["Ga", 0.003, 0.4976, 0.0887], ["Ga", 0.2499, 0.7514, 0.0906], ["Ga", 0.5016, 0.0024, 0.0893], ["Ga", 0.7458, 0.2545, 0.0892], ["Ga", 0.5026, 0.5032, 0.0901], ["Ga", 0.7566, 0.7496, 0.088], ["P", 0.1312, 0.3741, 0.043], ["P", 0.376, 0.1333, 0.0448], ["P", 0.1306, 0.8814, 0.0454], ["P", 0.3783, 0.6286, 0.0453], ["P", 0.6299, 0.3894, 0.0422], ["P", 0.864, 0.123, 0.0445], ["P", 0.6266, 0.8746, 0.0435], ["P", 0.8911, 0.6286, 0.0406], ["Ga", 0.9938, 0.2472, 0.003], ["Ga", 0.2682, 0.995, 0.9958], ["Ga", 0.0478, 0.7307, 0.9964], ["Ga", 0.2648, 0.4993, 0.9981], ["Ga", 0.4773, 0.2851, 0.0018], ["Ga", 0.7364, 0.0006, 0.9941], ["Ga", 0.4961, 0.7535, 0.9968], ["Ga", 0.7499, 0.5254, 0.9949], ["O", 0.0205, 0.9791, 0.5247], ["Zr", 0.6471, 0.3639, 0.6231], ["Zr", 0.889, 0.8632, 0.5524], ["O", 0.1267, 0.0786, 0.8778], ["O", 0.1235, 0.8065, 0.8702], ["O", 0.745, 0.7187, 0.5773], ["O", 0.8023, 0.2653, 0.6091], ["O", 0.4781, 0.1391, 0.8739], ["O", 0.5255, 0.5017, 0.597], ["O", 0.1794, 0.6356, 0.9701], ["O", 0.4829, 0.3009, 0.6626], ["O", 0.6244, 0.9783, 0.9414], ["O", 0.3411, 0.8447, 0.7879], ["O", 0.2917, 0.2498, 0.5205], ["O", 0.7289, 0.5268, 0.6636], ["O", 0.5241, 0.9934, 0.7635], ["O", 0.1055, 0.3651, 0.9153], ["O", 0.2473, 0.375, 0.7266], ["Ga", 0.1971, 0.4455, 0.8715], ["O", 0.2506, 0.1329, 0.6197], ["Zr", 0.4071, 0.3713, 0.5532], ["O", 0.2824, 0.9683, 0.559], ["O", 0.5392, 0.9398, 0.5192], ["O", 0.9787, 0.552, 0.8659], ["Zr", 0.1197, 0.499, 0.6901], ["O", 0.4518, 0.7143, 0.5593], ["Ga", 0.3952, 0.8586, 0.5333], ["Zr", 0.2945, 0.7171, 0.7315], ["Zr", 0.6182, 0.6394, 0.9094], ["O", 0.9872, 0.9017, 0.6203], ["O", 0.2802, 0.5985, 0.6773], ["O", 0.0309, 0.2254, 0.5729], ["Zr", 0.5294, 0.8141, 0.798], ["Zr", 0.5591, 0.1238, 0.8138], ["Zr", 0.5835, 0.1696, 0.7071], ["O", 0.2992, 0.1036, 0.8072], ["O", 0.8473, 0.9997, 0.9472], ["Zr", 0.0342, 0.069, 0.7355], ["O", 0.9203, 0.9251, 0.7207], ["O", 0.0315, 0.6431, 0.6567], ["O", 0.2024, 0.1413, 0.7206], ["Zr", 0.2861, 0.3024, 0.7864], ["O", 0.4019, 0.8972, 0.9769], ["O", 0.6872, 0.7775, 0.7578], ["O", 0.9201, 0.9298, 0.8695], ["Zr", 0.6251, 0.6649, 0.6999], ["O", 0.2933, 0.875, 0.6977], ["O", 0.9581, 0.4465, 0.5011], ["Zr", 0.0257, 0.9786, 0.9263], ["O", 0.1374, 0.9486, 0.7706], ["O", 0.3561, 0.854, 0.4747], ["O", 0.5517, 0.2554, 0.5744], ["O", 0.3159, 0.1147, 0.9434], ["Zr", 0.8861, 0.3515, 0.5475], ["O", 0.2953, 0.4793, 0.5861], ["Ga", 0.0895, 0.7658, 0.6178], ["O", 0.7058, 0.2995, 0.6855], ["O", 0.4405, 0.2156, 0.7558], ["Zr", 0.2029, 0.9531, 0.8357], ["O", 0.1765, 0.9001, 0.9513], ["Zr", 0.828, 0.2337, 0.8145], ["Zr", 0.9184, 0.4135, 0.9142], ["Zr", 0.8641, 0.7658, 0.7449], ["O", 0.6402, 0.5115, 0.7494], ["O", 0.8952, 0.3645, 0.9768], ["O", 0.5905, 0.3109, 0.834], ["Zr", 0.8639, 0.6051, 0.6155], ["O", 0.9829, 0.7062, 0.5732], ["O", 0.7458, 0.4791, 0.5703], ["Zr", 0.6231, 0.081, 0.554], ["O", 0.1577, 0.3477, 0.6493], ["O", 0.693, 0.2054, 0.7648], ["O", 0.3855, 0.4485, 0.8022], ["O", 0.2597, 0.5935, 0.8813], ["Zr", 0.554, 0.486, 0.8117], ["O", 0.5488, 0.4812, 0.8864], ["Zr", 0.3461, 0.9733, 0.6281], ["O", 0.5719, 0.9283, 0.8502], ["Zr", 0.9432, 0.7382, 0.8773], ["O", 0.256, 0.7843, 0.6139], ["O", 0.7755, 0.5312, 0.9307], ["O", 0.4113, 0.0789, 0.6844], ["O", 0.3399, 0.8957, 0.8788], ["O", 0.4553, 0.7153, 0.9296], ["O", 0.9408, 0.7217, 0.8052], ["Zr", 0.0019, 0.5399, 0.7957], ["O", 0.9543, 0.4478, 0.6073], ["Ga", 0.189, 0.2072, 0.9157], ["O", 0.9514, 0.1152, 0.6732], ["O", 0.7314, 0.0915, 0.8411], ["Zr", 0.3041, 0.2508, 0.6745], ["O", 0.6829, 0.0389, 0.679], ["O", 0.4694, 0.6846, 0.7451], ["O", 0.5578, 0.2337, 0.9511], ["Zr", 0.1614, 0.11, 0.5469], ["O", 0.7792, 0.2269, 0.5185], ["O", 0.0699, 0.1454, 0.96], ["Zr", 0.6156, 0.614, 0.5488], ["O", 0.8266, 0.8356, 0.4929], ["O", 0.9729, 0.1654, 0.7845], ["Zr", 0.7925, 0.4221, 0.7245], ["Zr", 0.4488, 0.9989, 0.9183], ["O", 0.3724, 0.3923, 0.9667], ["O", 0.2991, 0.3041, 0.8734], ["Zr", 0.3705, 0.6269, 0.6155], ["Zr", 0.3356, 0.0148, 0.7454], ["O", 0.8589, 0.4113, 0.7903], ["O", 0.7838, 0.7675, 0.6757], ["O", 0.1339, 0.4095, 0.8139], ["O", 0.5989, 0.1241, 0.4831], ["O", 0.7521, 0.7644, 0.8866], ["Zr", 0.2682, 0.7429, 0.917], ["O", 0.7714, 0.9877, 0.5847], ["O", 0.4868, 0.4731, 0.5084], ["O", 0.5679, 0.6639, 0.8354], ["O", 0.8978, 0.5862, 0.735], ["O", 0.9742, 0.7762, 0.9421], ["Zr", 0.8326, 0.9609, 0.6563], ["Zr", 0.9792, 0.2735, 0.6382], ["O", 0.6296, 0.6489, 0.9783], ["O", 0.9647, 0.3789, 0.6983], ["O", 0.1479, 0.6429, 0.48], ["O", 0.8612, 0.2845, 0.8766], ["O", 0.1418, 0.6087, 0.7509], ["O", 0.6426, 0.6349, 0.4811], ["Zr", 0.4776, 0.3141, 0.9011], ["Zr", 0.7405, 0.9543, 0.8878], ["O", 0.5027, 0.0066, 0.6008], ["O", 0.5072, 0.7007, 0.6548], ["O", 0.1322, 0.1292, 0.4792]]}, "structure_after_r2scan": {"lattice_angstrom": [[10.9, 0.0, 0.0], [0.0, 10.9, 0.0], [0.0, 0.0, 30.04]], "sites_fractional": [["Ga", 0.0131, 0.0042, 0.46], ["Ga", 0.2436, 0.2341, 0.4554], ["Ga", 0.0332, 0.5297, 0.457], ["Ga", 0.2426, 0.7421, 0.4485], ["Ga", 0.4993, 0.9835, 0.4571], ["Ga", 0.7179, 0.2132, 0.459], ["Ga", 0.5257, 0.5228, 0.4506], ["Ga", 0.7463, 0.7444, 0.4492], ["P", 0.1319, 0.3773, 0.4119], ["P", 0.3772, 0.1183, 0.411], ["P", 0.1179, 0.8766, 0.4083], ["P", 0.3796, 0.6221, 0.4066], ["P", 0.6319, 0.3705, 0.4118], ["P", 0.8715, 0.1186, 0.4144], ["P", 0.6222, 0.8726, 0.407], ["P", 0.8819, 0.6219, 0.4091], ["Ga", 0.9993, 0.25, 0.3667], ["Ga", 0.248, 0.0005, 0.364], ["Ga", 0.9971, 0.7505, 0.3628], ["Ga", 0.2517, 0.4963, 0.3631], ["Ga", 0.4991, 0.2494, 0.365], ["Ga", 0.7513, 0.9994, 0.3639], ["Ga", 0.4993, 0.7497, 0.3617], ["Ga", 0.7538, 0.4983, 0.3641], ["P", 0.125, 0.125, 0.3175], ["P", 0.375, 0.375, 0.3175], ["P", 0.125, 0.625, 0.3175], ["P", 0.375, 0.875, 0.3175], ["P", 0.625, 0.125, 0.3175], ["P", 0.875, 0.375, 0.3175], ["P", 0.625, 0.625, 0.3175], ["P", 0.875, 0.875, 0.3175], ["Ga", 0.0, 0.0, 0.2721], ["Ga", 0.25, 0.25, 0.2721], ["Ga", 0.0, 0.5, 0.2721], ["Ga", 0.25, 0.75, 0.2721], ["Ga", 0.5, 0.0, 0.2721], ["Ga", 0.75, 0.25, 0.2721], ["Ga", 0.5, 0.5, 0.2721], ["Ga", 0.75, 0.75, 0.2721], ["P", 0.125, 0.375, 0.2268], ["P", 0.375, 0.125, 0.2268], ["P", 0.125, 0.875, 0.2268], ["P", 0.375, 0.625, 0.2268], ["P", 0.625, 0.375, 0.2268], ["P", 0.875, 0.125, 0.2268], ["P", 0.625, 0.875, 0.2268], ["P", 0.875, 0.625, 0.2268], ["Ga", 0.0, 0.25, 0.1814], ["Ga", 0.25, 0.0, 0.1814], ["Ga", 0.0, 0.75, 0.1814], ["Ga", 0.25, 0.5, 0.1814], ["Ga", 0.5, 0.25, 0.1814], ["Ga", 0.75, 0.0, 0.1814], ["Ga", 0.5, 0.75, 0.1814], ["Ga", 0.75, 0.5, 0.1814], ["P", 0.125, 0.125, 0.1361], ["P", 0.375, 0.375, 0.1361], ["P", 0.125, 0.625, 0.1361], ["P", 0.375, 0.875, 0.1361], ["P", 0.625, 0.125, 0.1361], ["P", 0.875, 0.375, 0.1361], ["P", 0.625, 0.625, 0.1361], ["P", 0.875, 0.875, 0.1361], ["Ga", 0.9928, 0.0031, 0.0904], ["Ga", 0.2464, 0.2522, 0.0905], ["Ga", 0.9999, 0.4989, 0.089], ["Ga", 0.2507, 0.748, 0.0922], ["Ga", 0.4996, 0.0023, 0.0892], ["Ga", 0.7451, 0.2543, 0.0897], ["Ga", 0.5014, 0.5038, 0.0902], ["Ga", 0.7532, 0.751, 0.0878], ["P", 0.1251, 0.3746, 0.0422], ["P", 0.3665, 0.1273, 0.0438], ["P", 0.1206, 0.8699, 0.0485], ["P", 0.377, 0.6301, 0.0453], ["P", 0.6268, 0.3865, 0.0423], ["P", 0.859, 0.1223, 0.0435], ["P", 0.621, 0.8732, 0.0419], ["P", 0.8829, 0.6255, 0.0403], ["Ga", 0.9833, 0.2518, 0.0016], ["Ga", 0.2587, 0.9716, 0.0028], ["Ga", 0.0365, 0.728, 0.9968], ["Ga", 0.257, 0.5051, 0.9994], ["Ga", 0.4721, 0.2812, 0.0042], ["Ga", 0.7257, 0.003, 0.9924], ["Ga", 0.4933, 0.7501, 0.9939], ["Ga", 0.7467, 0.5183, 0.9927], ["O", 0.0153, 0.9774, 0.5236], ["Zr", 0.636, 0.3648, 0.623], ["Zr", 0.8809, 0.8625, 0.5508], ["O", 0.1108, 0.0818, 0.8756], ["O", 0.1116, 0.8172, 0.8735], ["O", 0.7407, 0.7166, 0.5745], ["O", 0.7943, 0.2713, 0.6102], ["O", 0.4796, 0.1614, 0.8706], ["O", 0.5185, 0.5026, 0.5963], ["O", 0.1751, 0.6438, 0.9712], ["O", 0.4709, 0.3001, 0.6599], ["O", 0.6109, 0.9828, 0.9406], ["O", 0.3223, 0.8413, 0.7889], ["O", 0.2852, 0.249, 0.5195], ["O", 0.7262, 0.5357, 0.6601], ["O", 0.5044, 0.9842, 0.7628], ["O", 0.0991, 0.377, 0.9144], ["O", 0.2369, 0.3726, 0.7257], ["Ga", 0.1843, 0.4603, 0.8689], ["O", 0.2399, 0.131, 0.6186], ["Zr", 0.4, 0.37, 0.5523], ["O", 0.2758, 0.9676, 0.5575], ["O", 0.5366, 0.9378, 0.5182], ["O", 0.9711, 0.5549, 0.8651], ["Zr", 0.1178, 0.4971, 0.6884], ["O", 0.4448, 0.7148, 0.5585], ["Ga", 0.3915, 0.8601, 0.5327], ["Zr", 0.2819, 0.7194, 0.7312], ["Zr", 0.6064, 0.6283, 0.9072], ["O", 0.9736, 0.8958, 0.6187], ["O", 0.2733, 0.6002, 0.6764], ["O", 0.0191, 0.22, 0.5701], ["Zr", 0.5138, 0.8115, 0.7983], ["Zr", 0.5551, 0.1166, 0.8109], ["Zr", 0.5746, 0.1656, 0.7057], ["O", 0.2863, 0.1046, 0.8067], ["O", 0.8359, 0.0028, 0.9459], ["Zr", 0.0216, 0.0745, 0.7337], ["O", 0.9088, 0.9305, 0.7194], ["O", 0.0228, 0.6356, 0.6525], ["O", 0.1922, 0.1414, 0.7191], ["Zr", 0.2777, 0.3019, 0.7873], ["O", 0.391, 0.8963, 0.9735], ["O", 0.6733, 0.7842, 0.7604], ["O", 0.9062, 0.9277, 0.8696], ["Zr", 0.6161, 0.675, 0.6988], ["O", 0.2785, 0.8756, 0.6974], ["O", 0.9457, 0.437, 0.4967], ["Zr", 0.0143, 0.9819, 0.9251], ["O", 0.1228, 0.9539, 0.7707], ["O", 0.3522, 0.8543, 0.4739], ["O", 0.5458, 0.2565, 0.5734], ["O", 0.3115, 0.1535, 0.935], ["Zr", 0.8755, 0.3462, 0.5444], ["O", 0.289, 0.4792, 0.5851], ["Ga", 0.0801, 0.763, 0.6158], ["O", 0.6892, 0.3088, 0.688], ["O", 0.4313, 0.2114, 0.7556], ["Zr", 0.1917, 0.954, 0.8349], ["O", 0.1671, 0.9142, 0.9529], ["Zr", 0.8084, 0.2413, 0.8125], ["Zr", 0.9112, 0.4143, 0.912], ["Zr", 0.8497, 0.7775, 0.7474], ["O", 0.634, 0.5237, 0.7458], ["O", 0.8833, 0.3711, 0.9759], ["O", 0.6275, 0.3184, 0.8173], ["Zr", 0.8622, 0.5965, 0.6093], ["O", 0.9779, 0.7046, 0.5694], ["O", 0.7379, 0.4769, 0.5671], ["Zr", 0.6176, 0.0819, 0.5521], ["O", 0.1518, 0.348, 0.647], ["O", 0.6844, 0.1602, 0.761], ["O", 0.3866, 0.4426, 0.7981], ["O", 0.2495, 0.6063, 0.8814], ["Zr", 0.554, 0.4829, 0.8082], ["O", 0.5375, 0.4631, 0.8842], ["Zr", 0.3381, 0.9728, 0.6268], ["O", 0.5621, 0.9344, 0.8475], ["Zr", 0.9287, 0.7387, 0.8787], ["O", 0.2464, 0.7837, 0.6128], ["O", 0.7687, 0.5316, 0.9271], ["O", 0.401, 0.0777, 0.6834], ["O", 0.3318, 0.9105, 0.8806], ["O", 0.4472, 0.7081, 0.9297], ["O", 0.9297, 0.7263, 0.8065], ["Zr", 0.9911, 0.5464, 0.7936], ["O", 0.9543, 0.4435, 0.5992], ["Ga", 0.1665, 0.2144, 0.9114], ["O", 0.9444, 0.1166, 0.6702], ["O", 0.7253, 0.0956, 0.843], ["Zr", 0.2949, 0.2489, 0.6734], ["O", 0.6705, 0.0462, 0.6715], ["O", 0.4587, 0.6922, 0.7436], ["O", 0.5389, 0.2202, 0.9524], ["Zr", 0.1542, 0.1081, 0.5453], ["O", 0.7678, 0.215, 0.5188], ["O", 0.0516, 0.1546, 0.956], ["Zr", 0.6082, 0.6134, 0.5473], ["O", 0.8239, 0.8392, 0.4902], ["O", 0.9542, 0.1767, 0.7789], ["Zr", 0.788, 0.4379, 0.7198], ["Zr", 0.4374, 0.025, 0.9189], ["O", 0.3682, 0.3977, 0.969], ["O", 0.2823, 0.3154, 0.8669], ["Zr", 0.3625, 0.6275, 0.6142], ["Zr", 0.3214, 0.0152, 0.7448], ["O", 0.8558, 0.4164, 0.7846], ["O", 0.7643, 0.7835, 0.6782], ["O", 0.1261, 0.4218, 0.8114], ["O", 0.5873, 0.1238, 0.4813], ["O", 0.7388, 0.7629, 0.8871], ["Zr", 0.2626, 0.7551, 0.9185], ["O", 0.7634, 0.9866, 0.5825], ["O", 0.4807, 0.4724, 0.5076], ["O", 0.5592, 0.6594, 0.8354], ["O", 0.8871, 0.6025, 0.7338], ["O", 0.9641, 0.7796, 0.9434], ["Zr", 0.8218, 0.9613, 0.6549], ["Zr", 0.9746, 0.2731, 0.635], ["O", 0.621, 0.637, 0.9765], ["O", 0.9542, 0.3899, 0.6918], ["O", 0.1441, 0.6376, 0.4791], ["O", 0.8657, 0.2848, 0.873], ["O", 0.1297, 0.6099, 0.7484], ["O", 0.637, 0.6353, 0.48], ["Zr", 0.4411, 0.3169, 0.9086], ["Zr", 0.7272, 0.9547, 0.8872], ["O", 0.4922, 0.0056, 0.5987], ["O", 0.4977, 0.7032, 0.6532], ["O", 0.1282, 0.1254, 0.4774]]}, "definitions": "The barrier for holes is the channel's valence edge less the insulator's, and that for electrons is the insulator's conduction edge less the channel's. By our own rule, the glass's valence edge passes over one filled level for every 20 anions, which in oxides usually puts it 0.2 to 0.7 eV under the highest, and with nitrogen can put it further. Its conduction edge passes over up to as many empty levels that are spread over fewer than ten atoms.", "run_times": ["r²SCAN and HSE06 on the channel's crystal in our DFT code (8 atoms): 15 s on 16 vCPUs (AMD EPYC).", "melt, quench and vibrations of the glass with PET-MAD, 6 runs (103 atoms): 2,707 to 3,228 s each on 4 vCPUs (AMD EPYC).", "r²SCAN relaxation of the glass in our DFT code, 6 runs (103 atoms): 132 to 308 s each on 16 vCPUs (AMD EPYC).", "levels of the glass in our DFT code, once with HSE06 and twice with dielectric-dependent PBE0, 6 runs (103 atoms): 269 to 403 s each on 16 vCPUs (AMD EPYC, Intel Xeon).", "melt and quench of the insulator on the channel with PET-MAD, 10 runs (218 atoms): 753 to 1,411 s each on 16 vCPUs (AMD EPYC, Intel Xeon).", "r²SCAN relaxation of the stack in our DFT code, 10 runs (218 atoms): 116 to 218 s each on 16 vCPUs (AMD EPYC)."]}